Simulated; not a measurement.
{"formula": "Zr6Rh5Ir", "space_group": "Immm", "property": "orbital make-up of the electronic states", "method": {"name": "r²SCAN, with Löwdin's projections of the states", "program": "our DFT code", "known_error": "In our tests on 61 crystals, our DFT code and VASP agreed within 0.05 eV on a centre and 1 point on a share nine times in ten, but another choice of orbitals often changes a share by 10 to 60% of itself, and typically moves a centre by 0.1 eV, or by 0.3 for an early metal's d and 0.7 for a metal's p."}, "notes": ["Our DFT code projects the states on free atoms' orbitals, made orthogonal by Löwdin's method, and our own script averages over energy, so counts and shares are approximate.", "A shell's centre is the mean energy of the middle 80% of its filled states, over all its element's atoms, and its marks are the means around their 10% and 90% points. Its count includes its share of the bonds, so a formally empty shell has one too.", "Energies are from the Fermi level, and states are counted down to −12 eV, or −17 for Zr 4d. A shell may have gaps between its marks, so its centre is a mean and needn't be a level. Weight in a distant band can pull a mark far out, and the centre too.", "Densities of states are of both spins, and are converged to about 5%, except beside narrow peaks and in dips. Those at the Fermi level are averaged over about 0.1 eV, so beside a steep edge they take in its tail.", "The rest of the states lies in shells that aren't named, such as most elements' outer s, or in no orbital, as between the atoms. Most metals' empty p shells aren't projected on, so their neighbours' counts and shares take in part of that weight.", "These states are calculated without spin–orbit coupling, which would split Ir 5d."], "structure": {"cell": {"a": 4.604, "b": 6.577, "c": 14.057}, "sites": [["Zr", "4g", 0, 0.2544, 0], ["Zr", "8l", 0, 0.2466, 0.3351], ["Rh", "2b", 0, 0.5, 0.5], ["Rh", "4i", 0, 0, 0.1615], ["Rh", "4j", 0.5, 0, 0.3185], ["Ir", "2c", 0.5, 0.5, 0]], "relaxed_in": "r²SCAN", "starting_structure": "a calculated one from the Alexandria database"}, "values": {"filled_shells": {"Zr 4d": {"electrons_per_atom": 2.9, "centre_eV": -3.09, "lower_mark_eV": -4.9, "upper_mark_eV": -0.5}, "Rh 4d": {"electrons_per_atom": 8.3, "centre_eV": -3.2, "lower_mark_eV": -4.5, "upper_mark_eV": -1.5}, "Ir 5d": {"electrons_per_atom": 8.0, "centre_eV": -3.65, "lower_mark_eV": -4.8, "upper_mark_eV": -1.8}}, "states_at_the_fermi_level_per_eV_per_atom": 0.8, "mean_states_per_eV_per_atom_in_ranges_from_the_fermi_level": {"−1.5 to 0 eV": 0.51, "−0.3 to 0 eV": 0.77, "0 to 0.3 eV": 0.95, "0 to 1.5 eV": 1.17}, "shares_at_the_fermi_level_percent": {"Zr 4d": 51, "Rh 4d": 30, "Ir 5d": 5, "the rest": 14}, "states_at_the_fermi_level_per_eV_per_atom_of_its_element": {"Zr 4d": 0.81, "Rh 4d": 0.58, "Ir 5d": 0.51}}, "ground_state": {"method": "r²SCAN", "program": "our DFT code", "energy_above_hull_meV_per_atom": 80, "magnetic_order": "none"}, "notes_on_the_results": {"notes": ["Within 1.5 eV of the Fermi level the density of states, per eV and atom and averaged over about 0.1 eV, is highest (1.31) at +1.25 eV. Within 1.5 eV of the Fermi level it is lowest (0.28) at −1.00 eV."]}, "run_times": {"this_property": ["Our DFT code, r²SCAN single point with density of states (12 atoms, 8×8×8 k-mesh, 15×15×15 k-mesh for the density of states): 47 s on 16 vCPUs (AMD EPYC)."]}}